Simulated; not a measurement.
{"formula": "SrZr0.5Sn0.5O3", "space_group": "Pnma", "property": "random alloy", "of": {"alloy": "SrZr1-xSnxO3", "x": 0.5}, "method": {"name": "r²SCAN on a special quasirandom cell of 120 atoms, at 0 K and without the entropy of mixing; the gap is HSE06's without spin–orbit coupling, self-consistent on one k-point, plus what a dense mesh adds in the end members, and with degenerate band edges averaged", "program": "The DFT code, and icet 4.0 for the arrangement", "known_error": "In our tests on seven alloys with a gap and no moments, whose interaction parameters were between 0 and 0.25 eV, those lay 0.03 eV from measured or fitted values on average, usually above."}, "notes": ["The distances are means over each shared site's 6 nearest atoms."], "structure": {"cell": {"a": 5.785, "b": 8.149, "c": 5.761}, "sites": [["Sr", "4c", 0.0272, 0.25, 0.494], [{"Zr": 0.5, "Sn": 0.5}, "4a", 0, 0, 0], ["O", "4c", 0.4851, 0.25, 0.5693], ["O", "8d", 0.2178, 0.5365, 0.7176]], "relaxed_in": "r²SCAN", "starting_structure": "one between the relaxed SrZrO3 and SrSnO3, both begun in the structure of SrZrO3, which is a measured one from the Crystallography Open Database"}, "values": {"band_gap_eV": null, "end_members_gaps_in_this_structure_eV": {"SrZrO3": 5.31, "SrSnO3": 3.53}, "mixing_energy_meV_per_atom": -7.9, "interaction_parameter_eV_per_shared_site": -0.159, "formation_energy_eV_per_atom": -3.045, "density_g_per_cm3": 5.88, "volume_Å3_per_atom": 13.58, "volume_above_vegards_law_percent": 0.1, "mean_nearest_neighbour_distances_Å": {"Zr–O": 2.09, "Sn–O": 2.07}}, "ground_state": {"method": "r²SCAN", "program": "dft", "energy_above_hull_meV_per_atom": 7}, "notes_on_the_results": {"notes": ["Its gap in HSE06 has no value. Taken as they stand, this cell's levels give 5.05 eV, but that is 0.6 eV above the line between the end members' gaps, and so small a cell probably lacks the clusters that would narrow it. The rise could instead come from a band edge that is a different state in each end member.", "Among measured and predicted phases the hull is of Sr2ZrSnO6 (P2_1/c), and lies 15 meV per atom below the end members in this structure, from which the mixing energy is taken.", "The structure is the supercell's average, in SrZrO3's symmetry, and the atoms lie up to 0.06 Å from its sites. A learned potential took the relaxation's first steps, and DFT finished it.", "The formation energy is relative to fcc Sr (ferromagnetic in r²SCAN, unlike the real metal; the moments lower that metal by about 8 meV per Sr atom), grey Sn, ω-Zr (lower in r²SCAN than its usual form) and O₂ molecules.", "The crystal lies 7 meV per atom above another structure of this formula, one from Alexandria in space group P2_1/c. That structure has a formation energy of −3.052 eV per atom and 13.6 Å³ per atom, and is listed with 20 atoms in its primitive cell. On its own mesh of k-points, that structure's gap is 4.9 eV in r²SCAN."]}, "run_times": {"this_property": ["r²SCAN single point, 2 runs (20 atoms): 14 s (150 k-points) and 18 s (36 k-points, spin-polarised) on 4 vCPUs.", "r²SCAN relaxation (20 atoms, 36 k-points, 4 steps): 3 s on one H100 GPU.", "r²SCAN single point with band energies, 6 runs: from 15 s (20 atoms, 36 k-points, bands at 7 k-points) to 2.1 min (120 atoms, 1 k-point, bands at 4 k-points) on 4 vCPUs, summing to 3.6 min.", "The learned potential PET-MAD, first guess at the structure, which DFT may not use (20 atoms): 13 s on 4 vCPUs (AMD EPYC).", "r²SCAN single point, 4 runs (20 atoms): from 21 s (48 k-points) to 30 s (150 k-points) on 4 vCPUs (Intel Xeon), summing to 96 s.", "r²SCAN relaxation (20 atoms, 36 k-points, 4 steps): 20 s on 4 vCPUs (Intel Xeon).", "r²SCAN relaxation (120 atoms, 2×2×2 k-mesh, 4 steps): 2.5 min on 16 vCPUs (Intel Xeon).", "r²SCAN single point with band energies (20 atoms, 36 k-points, bands at 72 k-points): 12 s on 16 vCPUs (Intel Xeon).", "r²SCAN single point with band energies (20 atoms, 36 k-points, bands at 18 k-points): 19 s on 4 vCPUs (Intel Xeon).", "The learned potential PET-MAD, relaxations of the shaken end members, with the choice of their supercell (120 atoms): 60 s on 4 vCPUs (AMD EPYC).", "HSE06 single point with band energies, 4 runs (20 atoms, bands at 3 k-points): from 21 s (24 k-points) to 1.7 min (32 k-points) on 16 vCPUs (Intel Xeon), summing to 4.1 min.", "icet and the learned potential PET-MAD, search for a special quasirandom structure, and its relaxation to start DFT from (120 atoms): 54 s on 4 vCPUs (AMD EPYC).", "r²SCAN+SOC single point with band energies, 2 runs (20 atoms, 6 k-points, bands at 3 k-points): 48 to 52 s each on 4 vCPUs (Intel Xeon).", "HSE06 single point with unfolded bands, 2 runs (120 atoms, 1 k-point): 20 min (bands at 1 k-point) and 21 min (bands at 2 k-points) on 16 vCPUs.", "Together these used 13 vCPU-hours and 3 s of an H100.", "Its runs, timed or not, include those on its pure end members."]}}